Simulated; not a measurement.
{"formula": "CaLaMgAg", "space_group": "P4mm", "property": "magnetic moments under pressure", "method": {"name": "r²SCAN, from cells of slightly less and more volume with the shape and atoms relaxed, at 0 K", "program": "dft", "known_error": "In our tests of r²SCAN on three strongly magnetic metals, the net moment's fall with pressure was within 12% of the measured one in two of them, but three times too small in YFe₂, and in 29 crystals whose d ln m/d ln V was 1 or more, another meta-GGA found no magnetic order in half, and typically differed by a factor of two in the rest."}, "caution": "The crystal's structure or ground state is in some doubt; see the notes after the results.", "structure": {"cell": {"a": 3.822, "c": 7.874}, "sites": [["Ca", "1a", 0, 0, 0], ["La", "1a", 0, 0, 0.463], ["Mg", "1b", 0.5, 0.5, 0.7342], ["Ag", "1b", 0.5, 0.5, 0.224]], "relaxed_in": "r²SCAN", "starting_structure": "a calculated one from the Alexandria database"}, "values": {"log_moment_slope_with_log_volume": 0.55, "hydrostatic_bulk_modulus_GPa": 35.9}, "ground_state": {"method": "r²SCAN", "program": "dft", "energy_above_hull_meV_per_atom": 38, "magnetic_order": "ferromagnetic", "kind_of_order_is_decided_in_this_method": false}, "notes_on_the_results": {"notes": ["With 2% less and more volume (steps of 0.02 in ln V), and the shape and atoms relaxed, in the same magnetic order, the pressure changes by +0.75 and −0.69 GPa, which is a bulk modulus of 35.9 GPa. Each 1% of volume changes a by 0.30% and c by 0.41%.", "The integral of the spin density's size, which is 0.09 μB per atom, changes by −1.12% when squeezed and by +1.06% when stretched, so d ln m/d ln V is 0.55. The net moment changes by +0.001 and −0.002 μB per formula unit.", "The remaining notes are on the crystal's structure and ground state.", "The magnetic order is undecided, since a rougher run with opposed spins, which are slight within the atomic spheres, ended near or below parallel spins and wasn't followed up. DFT often gives a metal weak moments that the real one lacks, so this one's may not be real."]}, "run_times": {"this_property": ["r²SCAN relaxation in a fixed cell, 7 runs (4 atoms, 1,728 k-points, spin-polarised): from 17 s (1 step) to 66 s (2 steps) on 16 vCPUs, summing to 4.2 min."]}}